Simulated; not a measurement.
{"formula": "Ga2SbAs", "space_group": "I-42d", "property": "effective masses", "method": {"name": "r²SCAN+rVV10 without spin–orbit coupling or phonons, as the bare bands' conductivity masses, averaged over each edge's carriers at 300 K", "program": "The DFT code and BoltzTraP2 26.3.1", "known_error": "In our tests against HSE06 with spin–orbit coupling, r²SCAN's mean masses were 8% off for the electrons of 12 semiconductors and 13% off for the holes of nine, which were mostly too light."}, "notes": ["A carrier's mass is the harmonic mean over directions.", "The distance to the next band is the least at one k-point, among the states within 0.1 eV of the edge.", "Spin–orbit coupling on its heavy atoms can change the masses markedly.", "The remaining notes are on the crystal's structure and ground state.", "Without spin–orbit coupling, a narrow gap in r²SCAN+rVV10 of a compound of Sb, Te, Hg or Tl can be too wide as well as too narrow.", "With spin–orbit coupling a gap in r²SCAN+rVV10 is usually too narrow, so it needn't be nearer the real one than the gap without."], "values": {"electron_mass_mₑ": 0.046, "electron_masses_by_direction_mₑ": {"in the ab plane": 0.047, "along c": 0.045}, "electron_density_of_states_mass_mₑ": 0.042, "effective_density_of_conduction_states_at_300_K_per_cm3": 2.2e+17, "conduction_bottom_at": "Γ", "distance_to_the_next_conduction_band_eV": 0.62, "hole_mass_mₑ": 0.32, "hole_masses_by_direction_mₑ": {"in the ab plane": 0.33, "along c": 0.31}, "hole_density_of_states_mass_mₑ": 0.61, "effective_density_of_valence_states_at_300_K_per_cm3": 1.2e+19, "valence_top_at": "Γ", "distance_to_the_next_valence_band_eV": 0.0}, "structure": {"cell": {"a": 5.88, "c": 11.716}, "sites": [["Ga", "8d", 0.2749, 0.25, 0.125], ["Sb", "4a", 0, 0, 0], ["As", "4b", 0, 0, 0.5]], "relaxed_in": "r²SCAN+rVV10", "starting_structure": "a calculated one from the Alexandria database"}, "ground_state": {"method": "r²SCAN+rVV10", "program": "dft", "energy_above_hull_meV_per_atom": 16, "magnetic_order": "none"}, "run_times": {"this_property": ["r²SCAN+rVV10 single point with band energies (8 atoms, 147 k-points, bands at 30 k-points): 14 s on 4 vCPUs (AMD EPYC).", "r²SCAN+rVV10 single point with band energies, 5 runs (8 atoms, 147 k-points): from 17 s (bands at 139 k-points) to 38 s (bands at 251 k-points) on 16 vCPUs, summing to 2.4 min.", "BoltzTraP2, band interpolation and Boltzmann transport (8 atoms, 5 bands, 642 irreducible k-points): 12 s on 4 vCPUs (AMD EPYC).", "Together these used 40 vCPU-minutes."]}}